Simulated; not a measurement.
{"series": "Tl on Si in 3C-SiC", "what_changes": "the dopant's concentration, and with it the shape of its ordered array", "about": "These values are gathered from the members' own records, and the series may have further members that aren't given here. A pair of members is compared in the methods that have both. The methods disagree on it if two put it in opposite orders, each by more than any stated margin, and it's otherwise too close to tell if one is within that margin. Signs are counted likewise. A percentage is null where the mean size is within the margin. Agreement between methods doesn't show that they're right.", "quantities": [{"quantity": "the lattice's mean linear strain over the dopants' density, in Å³", "methods_and_checks": ["r²SCAN in VASP 6.6.1 (our patched build): the stress of an ordered supercell, relaxed at the undoped lattice, over the host's stiffness. Against measured lattices, for 17 dopants in Si, Ge, diamond, GaAs, GaSb and two oxides, the median error in the strain over the dopants' density was 0.25 Å³, or 9%, with every sign right, which passed our check. In those oxides, Nb's in SrTiO₃ was 1% too large, and Sn's in In₂O₃ 37% too small. It has no layered host."], "members": [{"member": "1.56% of the Si sites (7.6×10²⁰ cm⁻³)", "note": "In r²SCAN, TASK and LAK it has a moment. In r²SCAN and TASK its carriers are neither clearly free nor clearly bound. In r²SCAN, TASK and LAK a band edge isn't well defined.", "r²SCAN": 4.08}, {"member": "3.12% of the Si sites (1.5×10²¹ cm⁻³)", "note": "In HSE06, r²SCAN, TASK and LAK it has a moment. In HSE06, r²SCAN, TASK and LAK its carriers are neither clearly free nor clearly bound. In HSE06, r²SCAN, TASK and LAK a band edge isn't well defined.", "r²SCAN": 4.07}, {"member": "6.25% of the Si sites (3.0×10²¹ cm⁻³)", "note": "In HSE06, r²SCAN, TASK and LAK its carriers are neither clearly free nor clearly bound. In HSE06, r²SCAN, TASK and LAK a band edge isn't well defined.", "r²SCAN": 4.08}]}]}